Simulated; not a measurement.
{"formula": "Hg2CdTe2Se", "space_group": "Cmc2_1", "property": "surface energy and work function", "of": {"face": "(0 0 1)", "terminations": ["half a plane of Te2Se, with 2 Hg at 0.87 Å beneath it as cut", "half a plane of Te2Se, with Cd at 2.64 Å beneath it as cut"]}, "method": {"name": "r²SCAN+rVV10 on a slab", "program": "dft"}, "notes": ["The cut leaves half of one plane on each side, and a face that ends in a whole plane can have very different values.", "The cut breaks 5.7 Hg–Te (2.81 to 2.83 Å), 1.9 Cd–Se (2.64 to 2.65 Å), 1.9 Cd–Te (2.83 Å) and 1.9 Hg–Se (2.68 Å) bonds per nm², for the two new faces together.", "The slab's two sides differ, so its energy and stress are their means, and any pair of numbers is in the order of the terminations.", "The slab is bare and stoichiometric. A learned potential (PET-OMat) chose its cut and starting positions, from which r²SCAN+rVV10 relaxed it, with its middle held.", "The values leave out spin–orbit coupling."], "caution": "Some of these results are doubtful; see the notes after them.", "values": {"mean_surface_energy_J_per_m2": null, "work_function_eV": null}, "structure": {"cell": {"a": 13.534, "b": 7.8, "c": 7.412}, "sites": [["Hg", "8b", 0.162, 0.1741, 0], ["Cd", "4a", 0, 0.3512, 0.4734], ["Te", "8b", 0.1625, 0.1696, 0.6183], ["Se", "4a", 0, 0.3384, 0.1166]], "relaxed_in": "r²SCAN+rVV10", "starting_structure": "a calculated one from the Alexandria database", "slab": {"atoms": 48, "thickness_A": 14.8, "surface_cell": {"a": 7.81, "b": 13.52, "gamma": 89.9}}}, "ground_state": {"method": "r²SCAN+rVV10", "program": "dft", "energy_above_hull_meV_per_atom": 36, "magnetic_order": "none"}, "notes_on_the_results": {"notes": ["More than 3.5 Å below the face, neighbouring atoms move 0.5 Å against each other as the slab relaxes, so it may no longer be a piece of this crystal. So its figures are unreliable, and none is given as a value.", "The remaining notes are on the crystal's structure and ground state.", "The ground state's bands, in r²SCAN+rVV10, touch or overlap only slightly, and that functional can close a real gap."], "on_the_method": {"known_error": "None applies, since it gives no value."}}, "run_times": {"this_property": ["The learned potential PET-OMat, first guess at the structure, which DFT may not use (12 atoms): 9 s on 4 vCPUs (AMD EPYC).", "The learned potential PET-OMat, screening and relaxations of candidate slabs, 3 runs (at most 112 atoms): from 80 s (1 face) to 5.0 min (12 faces) on 16 vCPUs (AMD EPYC), summing to 8.0 min.", "r²SCAN+rVV10 relaxation in a fixed cell, 5 runs (cell with vacuum): from 50 s (24 atoms, 25 k-points, 4 steps) to 7.2 min (48 atoms, 15 k-points, 10 steps) on 16 vCPUs, summing to 16 min.", "r²SCAN+rVV10 single point, 6 runs: from 44 s (24 atoms, 56 k-points, cell with vacuum) to 3.3 min (48 atoms, 28 k-points, cell with vacuum) on 16 vCPUs (AMD EPYC), summing to 11 min.", "r²SCAN+rVV10 single point, 2 runs: 2.0 min (12 atoms, 560 k-points) and 8.2 min (24 atoms, 56 k-points, cell with vacuum) on 4 vCPUs.", "r²SCAN+rVV10 single point with band energies (24 atoms, 56 k-points, bands at 16 k-points, cell with vacuum): 4.1 min on 4 vCPUs (Intel Xeon 6975P-C).", "r²SCAN+rVV10 single point with band energies, 2 runs (24 atoms, 56 k-points, cell with vacuum): 1.7 min (bands at 16 k-points) and 1.9 min (bands at 20 k-points) on 16 vCPUs (AMD EPYC).", "Together these used 11 vCPU-hours.", "These runs were for 5 cuts of its faces together."]}}